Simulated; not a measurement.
{"formula": "C7H6NNaO3S2", "space_group": "P2_12_12_1", "property": "band gap", "method": {"name": "HSE06, without phonons or spin–orbit coupling, but for the values that name the coupling", "program": "dft", "known_error": "In our tests on 150 semiconductors to which it gave 1 to 4 eV, HSE06 missed the measured gap by 0.3 eV on average, and was up to about 1 eV too narrow in ionic ones."}, "notes": ["Coordinates of k are in the reciprocal axes of the conventional cell."], "structure": {"cell": {"a": 4.602, "b": 7.447, "c": 26.122}, "sites": [["Na", "4a", 0.0012, 0.1716, 0.2454], ["C", "4a", 0.0285, 0.3087, 0.4472], ["C", "4a", 0.1048, 0.4413, 0.9023], ["C", "4a", 0.0969, 0.8321, 0.6294], ["C", "4a", 0.0898, 0.4706, 0.4718], ["C", "4a", 0.173, 0.6022, 0.8783], ["C", "4a", 0.1487, 0.2692, 0.3996], ["C", "4a", 0.2244, 0.4034, 0.9499], ["O", "4a", 0.1739, 0.9345, 0.299], ["O", "4a", 0.1988, 0.2489, 0.6873], ["O", "4a", 0.2093, 0.5827, 0.7771], ["N", "4a", 0.1701, 0.9088, 0.6739], ["H", "4a", 0.1141, 0.7119, 0.0347], ["H", "4a", 0.0392, 0.9197, 0.3281], ["H", "4a", -0.0047, 0.4974, 0.5091], ["H", "4a", 0.1744, 0.2783, 0.9691], ["H", "4a", 0.1009, 0.1447, 0.3802], ["H", "4a", 0.1339, 0.0629, 0.8143], ["S", "4a", 0.001, 0.0995, 0.6815], ["S", "4a", 0.2117, 0.6285, 0.6107]], "relaxed_in": "r²SCAN+rVV10", "starting_structure": "a measured one from the Crystallography Open Database"}, "values": {"band_gap_eV": 3.5, "gap_type": "indirect", "valence_top_at": "zone-boundary point k = (0.5, 0.5, 0)", "conduction_bottom_at": "zone-boundary point k = (0, 0.5, 0.5)", "least_direct_gap_eV": 3.55, "least_direct_gap_at": "zone-boundary point k = (0, 0.5, 0.5)", "band_gap_with_spin_orbit_eV": 3.5}, "ground_state": {"method": "r²SCAN+rVV10", "program": "dft", "energy_above_hull_meV_per_atom": 217, "band_gap_eV": 2.65, "magnetic_order": "none"}, "notes_on_the_results": {"notes": ["Spin–orbit coupling doesn't change the gap in r²SCAN on this structure, and so is taken not to change HSE06's.", "The remaining notes are on the crystal's structure and ground state.", "Its volume ends 6% smaller than in the measured structure from which it began. The calculation leaves out thermal and zero-point expansion."]}, "run_times": {"this_property": ["HSE06 single point with band energies (80 atoms, 15 k-points, bands at 8 k-points): 85 s on 32 vCPUs (AMD EPYC).", "r²SCAN single point, 2 runs (80 atoms): 14 s (15 k-points) and 30 s (48 k-points) on 16 vCPUs (AMD EPYC).", "r²SCAN single point with band energies, 2 runs (80 atoms, 15 k-points): 24 s (bands at 16 k-points) and 51 s (bands at 40 k-points) on 16 vCPUs (AMD EPYC).", "r²SCAN+SOC single point with band energies (80 atoms, 15 k-points, with a search for the band edges over many further k-points): 6.1 min on 16 vCPUs (AMD EPYC).", "Together these used 2.9 vCPU-hours.", "Of these, the runs added for a study of the band edges with spin–orbit coupling (methods run: r²SCAN, r²SCAN+SOC) used 2.2 vCPU-hours.", "A calculation may also rest on runs that weren't added for it."]}}